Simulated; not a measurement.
{"formula": "Cs5LiAs2", "space_group": "P6_3/mmc", "property": "effective masses", "method": {"name": "r²SCAN+rVV10 without spin–orbit coupling or phonons, as the bare bands' conductivity masses, averaged over each edge's carriers at 300 K", "program": "The DFT code and BoltzTraP2 26.3.1"}, "notes": ["A carrier's mass is the harmonic mean over directions.", "The distance to the next band is the least at one k-point, among the states within 0.1 eV of the edge.", "Spin–orbit coupling splits a degenerate valence top, and can make the holes' density-of-states mass lighter."], "caution": "Some of these results are doubtful; see the notes after them.", "structure": {"cell": {"a": 6.248, "c": 20.104}, "sites": [["Cs", "2c", "1/3", "2/3", 0.25], ["Cs", "4e", 0, 0, 0.1382], ["Cs", "4f", "1/3", "2/3", 0.052], ["Li", "2d", "1/3", "2/3", 0.75], ["As", "4f", "1/3", "2/3", 0.6289]], "relaxed_in": "r²SCAN+rVV10", "starting_structure": "a calculated one, made by putting other elements into a structure from the Materials Project or the Crystallography Open Database and relaxing it with the learned potential PET-OMat"}, "values": {"electron_mass_mₑ": 0.27, "electron_masses_by_direction_mₑ": {"in the ab plane": 0.28, "along c": 0.25}, "electron_density_of_states_mass_mₑ": 0.26, "effective_density_of_conduction_states_at_300_K_per_cm3": 3.3e+18, "conduction_bottom_at": "Γ", "distance_to_the_next_conduction_band_eV": 0.57, "hole_mass_mₑ": 2.5, "hole_masses_by_direction_mₑ": {"in the ab plane": 1.9, "along c": 7.9}, "hole_density_of_states_mass_mₑ": 5.5, "effective_density_of_valence_states_at_300_K_per_cm3": 3.2e+20, "valence_top_at": "K", "distance_to_the_next_valence_band_eV": 0.0}, "ground_state": {"method": "r²SCAN+rVV10", "program": "dft", "energy_above_hull_meV_per_atom": 10, "magnetic_order": "none"}, "notes_on_the_results": {"notes": ["Two bands meet at the valence top, to within 5 meV.", "The gap of these bands, 0.36 eV, is well under HSE06's with spin–orbit coupling, 0.68, so a light band's mass is probably too light.", "The remaining notes are on the crystal's structure and ground state.", "In r²SCAN+rVV10, a gap as narrow as this crystal's is often half the real one, or less."], "on_the_method": {"known_error": "These bands' gap is far from HSE06's, which our tests don't cover, and a light band's mass can then be off by a factor of two or more."}}, "run_times": {"this_property": ["r²SCAN+rVV10 single point with band energies, 6 runs (16 atoms, 50 k-points): from 5 s (bands at 16 k-points) to 60 s (bands at 320 k-points) on 16 vCPUs, summing to 2.8 min.", "BoltzTraP2, band interpolation and Boltzmann transport (16 atoms, 8 bands, 280 irreducible k-points): 6 s on 4 vCPUs (AMD EPYC).", "Together these used 45 vCPU-minutes."]}}